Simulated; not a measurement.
{"material": "amorphous SiO₂/largely crystalline HfO₂ with an oxide layer of 75% P and 25% Y", "family": "dipole layers between amorphous silica and largely crystalline hafnia", "design": {"dopant": "P", "codopant": "Y", "share": 25}, "added_cations_1e14_per_cm2": {"P": 5.44, "Y": 1.81}, "method": "Learned potentials made this structure. NEP89 quenched the two films, and PET-MAD relaxed them, and then, with every mass set to 25 u, melted the middle of the stack at 5000 K, held it at 3200 K for 4.5 ps, cooled it to 1400 K in 9 ps and then to 100 K, and relaxed it. r²SCAN at 500 eV (PAW, Γ point, dipole correction) then relaxed it for up to 12 steps, towards 0.12 eV/Å. Atoms tagged 0 stayed where the potentials put them, and those tagged 2 moved as one body. The undoped stacks' and crystalline oxides' values were calculated beforehand in the DFT code, with the same PAW files. A threshold shift is the vacuum step of a blank, which is the same stack with a layer of HfO₂, less this stack's. Each film's order is measured by the strongest Bragg peak of its outermost 12 cations, which is 1 in a perfect crystal. With only that many atoms, even a glass has a sizeable peak by chance. They are mostly atoms that are held during the melt, so either film can be less ordered nearer the layer. A cell counts only if a chain of bonds to oxygen joins the silica to the hafnia. By our own rule, a bond is within 1.25 times the sum of two covalent radii, or 3.1 Å for Ag, Cd, Hg, Tl, Pb, Bi and Po. This test wasn't applied to the blank's cells, or to those of the check against measurements. In trials with P alone, no chain of bonds joined the silica to the hafnia in 3 of 16 cells. The shift of such a cell is that of two separate faces with the oxide between them, and not of a bonded gate stack.", "check_against_measurements": "This method missed its check: for six elements, differences between mean shifts were 0.32 V off, where 0.25 was allowed and predicting no change gives 0.44. That supports a large change's direction, and not its size. The other quantities are unchecked. No measured shift was compared for P. Measured with Y alone, in other stacks: −0.14 V for 0.1 nm of its oxide, and −0.22 V for 0.7 nm (Zheng et al., IEEE Transactions on Electron Devices, 2022).", "limits": "There is no silicon channel, gate metal or fixed charge, and the layer was put at the interface by hand. The potentials have no explicit long-range electrostatics. PET-MAD's energies favour large dipoles more than r²SCAN's do, so it probably exaggerates differences between layers. The slab's free faces can set its gap. The melt's height is fixed by an assumed volume for each oxide, which the added thickness mostly repeats.", "zero_of_the_shifts": "The blank only adds HfO₂ to HfO₂, which should shift nothing, yet its vacuum step lies 0.26 ± 0.05 V from that of the stack with no layer, for an unknown cause. So the zero of these shifts is unsure by about that much, and those from the blank were mostly more negative than the measured ones.", "threshold_shift_of_all_cells_V": {"mean": -0.42, "standard_error": 0.111, "cells": 114, "mean_from_the_stack_with_no_layer": -0.139}, "r2SCAN": {"vacuum_step_hafnia_less_silica_eV": -0.259, "slab_gap_eV": 4.395, "highest_filled_state_shares": {"O": 0.95, "Si": 0.0, "Hf": 0.05, "P": 0.0, "Y": 0.0}, "lowest_empty_state_shares": {"O": 0.4, "Si": 0.0, "Hf": 0.59, "P": 0.0, "Y": 0.0}, "threshold_shift_V": -0.625, "largest_force_left_eV_per_angstrom": 0.102, "dopants": {"P": {"effective_coordination_number": 3.81, "oxygen_bond_angstrom": 1.538, "share_of_its_oxygens_on_Si": 0.18, "share_of_its_oxygens_on_Hf": 0.32}, "Y": {"effective_coordination_number": 4.58, "oxygen_bond_angstrom": 2.254, "share_of_its_oxygens_on_Si": 0.09, "share_of_its_oxygens_on_Hf": 0.27}}, "strongest_Bragg_peak_of_the_outermost": {"Hf": 1.0, "Si": 0.58}, "fewest_bonds_to_cut_to_part_the_films": 5, "Si_O_Si_bridges": 46, "oxygens_on_one_Si": 4, "O_O_bonds": 0}, "structure_from_the_learned_potentials": {"cell_angstrom": [10.5, 10.5, 30.0], "elements": "O Si O O O O Si O O O Si O O Si O O Si Si Si O O Si O O O Si Si O Si O O O Si O O Si Si O O Si O Si O Si O O O O Si Si O O Si O O Si O O Si O O O O O O O Si O O O Si O O O Hf O O O O O Hf O O Hf O O Hf O O O Hf O O O Hf O O O Hf O Hf O O O O O O O O O O O Hf O O Hf Hf Hf O O Hf O O Hf Hf Hf Hf Hf Hf Hf O O O Hf Hf Hf O O O O O O Hf O P O P P O P P O Y O O O O O O O Y P O O O O O O O O", "tags": "01001000101100110111010010110011010010011000100000010010000101110110111111221222111211221221211221211122211212222211212222212122211111112111121211111111111111111111111111", "positions_angstrom": [[7.891, 5.193, 6.383], [9.264, 2.167, 10.727], [6.822, 0.282, 8.113], [1.609, 0.13, 8.064], [2.314, 1.168, 10.068], [0.536, 1.276, 5.942], [8.693, 3.921, 7.048], [8.406, 7.182, 8.085], [3.014, 9.657, 11.675], [0.491, 7.145, 7.977], [8.768, 4.86, 10.083], [7.91, 1.803, 9.917], [2.058, 3.404, 5.434], [9.74, 7.282, 9.023], [9.716, 6.162, 10.176], [6.865, 8.765, 10.035], [4.563, 2.6, 8.322], [2.536, 8.15, 11.32], [2.187, 5.468, 11.774], [7.257, 5.201, 10.366], [5.439, 8.671, 7.817], [9.971, 8.614, 11.425], [3.94, 5.146, 5.295], [1.858, 6.798, 5.704], [2.188, 5.552, 10.103], [4.308, 0.776, 5.993], [5.834, 5.563, 10.995], [0.929, 7.906, 11.476], [6.03, 9.64, 8.967], [7.02, 7.79, 5.91], [6.116, 9.513, 12.371], [4.04, 1.637, 11.888], [7.302, 1.797, 8.379], [9.745, 8.712, 9.81], [4.41, 7.724, 5.549], [0.564, 7.515, 6.381], [6.904, 8.329, 11.608], [9.622, 7.086, 5.753], [4.414, 2.258, 5.245], [4.081, 3.207, 11.374], [10.368, 9.939, 12.26], [1.221, 1.483, 8.866], [6.127, 2.892, 8.42], [3.434, 6.524, 6.031], [5.334, 4.194, 11.747], [3.928, 3.719, 7.368], [5.436, 10.142, 5.636], [4.317, 1.161, 7.585], [8.194, 6.815, 6.504], [3.628, 3.622, 5.779], [8.135, 2.38, 7.095], [3.044, 6.825, 12.178], [0.884, 2.815, 6.363], [3.536, 6.479, 7.641], [10.353, 1.616, 9.672], [1.424, 10.497, 6.442], [8.848, 4.271, 8.608], [2.868, 0.084, 5.705], [5.616, 8.594, 6.2], [9.386, 3.74, 11.047], [0.703, 9.109, 6.123], [6.142, 6.911, 11.863], [2.826, 4.002, 12.051], [4.831, 10.432, 9.861], [10.112, 3.799, 6.274], [4.005, 3.008, 9.773], [3.354, 6.421, 9.254], [1.507, 2.741, 7.879], [4.786, 5.905, 9.818], [8.504, 8.183, 12.029], [3.574, 0.434, 10.799], [3.048, 7.935, 9.785], [7.198, 4.513, 17.191], [8.574, 8.791, 18.974], [10.271, 0.575, 23.226], [8.523, 9.959, 22.939], [1.541, 6.308, 19.149], [6.771, 9.637, 24.751], [8.522, 7.235, 22.747], [8.518, 1.985, 22.74], [8.542, 7.344, 20.473], [1.372, 0.947, 18.974], [6.82, 6.075, 20.955], [5.02, 8.489, 24.328], [10.285, 6.057, 21.079], [10.214, 8.555, 20.816], [1.52, 8.491, 24.332], [1.519, 4.712, 22.942], [7.034, 9.451, 14.608], [5.02, 9.96, 22.936], [8.52, 3.236, 24.326], [6.368, 9.946, 17.308], [8.521, 4.71, 22.939], [8.876, 5.831, 18.87], [7.003, 10.167, 19.319], [3.271, 1.944, 24.695], [3.275, 7.195, 24.704], [9.653, 5.094, 14.663], [6.77, 5.824, 23.23], [3.322, 6.076, 21.051], [8.477, 2.06, 20.676], [10.167, 3.256, 20.502], [5.018, 4.712, 22.94], [6.767, 7.196, 24.699], [6.769, 1.944, 24.693], [10.298, 0.734, 21.053], [7.426, 3.513, 20.097], [5.016, 7.236, 22.744], [3.013, 0.844, 21.035], [5.018, 1.985, 22.739], [10.267, 1.943, 24.698], [1.52, 9.96, 22.939], [3.27, 0.575, 23.224], [1.517, 7.238, 22.749], [1.448, 8.947, 19.081], [1.562, 7.594, 20.641], [8.522, 8.488, 24.33], [10.225, 10.017, 19.286], [3.269, 9.637, 24.752], [1.517, 1.988, 22.742], [5.019, 3.236, 24.325], [10.272, 9.635, 24.755], [10.268, 7.193, 24.708], [1.434, 2.086, 20.63], [10.27, 5.826, 23.233], [0.144, 4.891, 19.456], [1.518, 3.238, 24.328], [6.772, 0.573, 23.224], [3.269, 5.826, 23.232], [3.012, 10.219, 19.331], [5.019, 0.549, 18.938], [1.981, 3.779, 19.693], [5.041, 6.433, 18.957], [8.869, 5.295, 16.669], [5.061, 7.385, 20.7], [3.392, 5.132, 19.093], [6.769, 4.384, 24.753], [0.404, 4.696, 17.199], [3.449, 8.644, 20.57], [6.662, 8.574, 20.52], [6.978, 0.702, 21.067], [10.269, 4.384, 24.755], [6.511, 4.815, 19.029], [3.268, 4.384, 24.755], [5.85, 10.082, 13.869], [1.38, 1.293, 13.102], [0.189, 0.826, 16.078], [0.005, 0.759, 13.051], [3.796, 9.582, 17.501], [0.269, 5.996, 14.152], [1.723, 4.634, 16.264], [9.443, 1.611, 12.267], [8.914, 8.806, 15.336], [2.875, 5.129, 17.117], [10.372, 7.453, 14.09], [8.608, 0.877, 19.022], [2.006, 3.404, 15.495], [9.931, 0.422, 14.478], [1.454, 5.869, 15.217], [4.638, 1.202, 16.449], [3.449, 1.132, 14.578], [4.968, 0.08, 17.393], [10.09, 10.094, 16.841], [10.117, 2.119, 16.458], [4.449, 9.624, 14.305], [0.842, 5.472, 12.772], [8.478, 7.091, 16.366], [4.83, 3.84, 19.082], [1.646, 0.589, 15.785], [5.788, 1.088, 13.848]]}, "structure_after_r2SCAN": {"cell_angstrom": [10.5, 10.5, 30.0], "elements": "O Si O O O O Si O O O Si O O Si O O Si Si Si O O Si O O O Si Si O Si O O O Si O O Si Si O O Si O Si O Si O O O O Si Si O O Si O O Si O O Si O O O O O O O Si O O O Si O O O Hf O O O O O Hf O O Hf O O Hf O O O Hf O O O Hf O O O Hf O Hf O O O O O O O O O O O Hf O O Hf Hf Hf O O Hf O O Hf Hf Hf Hf Hf Hf Hf O O O Hf Hf Hf O O O O O O Hf O P O P P O P P O Y O O O O O O O Y P O O O O O O O O", "tags": "01001000101100110111010010110011010010011000100000010010000101110110111111221222111211221221211221211122211212222211212222212122211111112111121211111111111111111111111111", "positions_angstrom": [[7.891, 5.193, 6.383], [9.251, 2.14, 10.749], [6.822, 0.282, 8.113], [1.609, 0.13, 8.064], [2.353, 1.18, 10.042], [0.536, 1.276, 5.942], [8.693, 3.921, 7.048], [8.406, 7.182, 8.085], [3.048, 9.67, 11.668], [0.491, 7.145, 7.977], [8.812, 4.848, 10.089], [7.911, 1.796, 9.907], [2.058, 3.404, 5.434], [9.74, 7.282, 9.023], [9.757, 6.152, 10.16], [6.926, 8.717, 9.937], [4.563, 2.6, 8.322], [2.59, 8.161, 11.302], [2.269, 5.464, 11.676], [7.31, 5.216, 10.371], [5.439, 8.671, 7.817], [10.061, 8.654, 11.345], [3.94, 5.146, 5.295], [1.858, 6.798, 5.704], [2.266, 5.546, 10.022], [4.308, 0.776, 5.993], [5.896, 5.597, 10.994], [0.988, 7.899, 11.43], [6.03, 9.64, 8.967], [7.02, 7.79, 5.91], [6.285, 9.621, 12.152], [4.102, 1.642, 11.872], [7.302, 1.797, 8.379], [9.798, 8.733, 9.741], [4.41, 7.724, 5.549], [0.564, 7.515, 6.381], [7.025, 8.337, 11.52], [9.622, 7.086, 5.753], [4.414, 2.258, 5.245], [4.148, 3.216, 11.365], [10.52, 10.031, 12.015], [1.221, 1.483, 8.866], [6.127, 2.892, 8.42], [3.434, 6.524, 6.031], [5.392, 4.22, 11.729], [3.928, 3.719, 7.368], [5.436, 10.142, 5.636], [4.317, 1.161, 7.585], [8.194, 6.815, 6.504], [3.628, 3.622, 5.779], [8.135, 2.38, 7.095], [3.112, 6.818, 12.117], [0.884, 2.815, 6.363], [3.536, 6.479, 7.641], [10.368, 1.624, 9.696], [1.424, 10.497, 6.442], [8.848, 4.271, 8.608], [2.868, 0.084, 5.705], [5.616, 8.594, 6.2], [9.399, 3.714, 11.053], [0.703, 9.109, 6.123], [6.225, 6.952, 11.85], [2.9, 4.017, 12.012], [4.851, 10.431, 9.855], [10.112, 3.799, 6.274], [4.028, 3.021, 9.771], [3.427, 6.447, 9.243], [1.507, 2.741, 7.879], [4.866, 5.947, 9.801], [8.615, 8.19, 11.95], [3.595, 0.444, 10.792], [3.116, 7.958, 9.768], [7.61, 3.964, 16.876], [9.102, 8.244, 18.545], [10.832, -0.018, 22.842], [9.085, 9.366, 22.555], [2.04, 5.75, 18.797], [7.333, 9.044, 24.367], [9.083, 6.643, 22.363], [9.08, 1.393, 22.356], [9.07, 6.784, 20.093], [1.939, 0.384, 18.589], [7.342, 5.488, 20.571], [5.582, 7.897, 23.944], [10.817, 5.482, 20.694], [10.734, 7.99, 20.415], [2.081, 7.899, 23.948], [2.081, 4.12, 22.558], [7.268, 9.433, 14.323], [5.581, 9.367, 22.552], [9.081, 2.644, 23.942], [6.967, 9.533, 16.926], [9.082, 4.118, 22.555], [9.376, 5.346, 18.506], [7.545, 9.62, 19.025], [3.833, 1.352, 24.311], [3.836, 6.603, 24.32], [9.912, 4.811, 14.449], [7.332, 5.232, 22.846], [3.865, 5.493, 20.654], [9.057, 1.507, 20.312], [10.726, 2.698, 20.142], [5.579, 4.119, 22.556], [7.328, 6.604, 24.315], [7.331, 1.352, 24.309], [10.874, 0.17, 20.665], [7.98, 2.941, 19.74], [5.578, 6.644, 22.36], [3.567, 0.269, 20.636], [5.579, 1.393, 22.355], [10.828, 1.35, 24.314], [2.081, 9.368, 22.555], [3.831, -0.018, 22.84], [2.078, 6.646, 22.365], [1.994, 8.381, 18.712], [2.084, 7.03, 20.277], [9.083, 7.896, 23.946], [10.777, 9.473, 18.902], [3.83, 9.045, 24.368], [2.078, 1.395, 22.358], [5.58, 2.644, 23.941], [10.833, 9.043, 24.371], [10.829, 6.601, 24.324], [1.994, 1.527, 20.241], [10.831, 5.234, 22.849], [0.648, 4.324, 19.066], [2.08, 2.646, 23.944], [7.333, -0.019, 22.84], [3.83, 5.234, 22.848], [3.559, 9.642, 18.959], [5.606, -0.035, 18.642], [2.48, 3.219, 19.237], [5.554, 5.861, 18.577], [9.158, 4.956, 16.412], [5.594, 6.802, 20.331], [3.879, 4.604, 18.687], [7.331, 3.792, 24.369], [0.826, 4.317, 16.819], [3.998, 8.063, 20.182], [7.217, 7.984, 20.153], [7.544, 0.138, 20.718], [10.831, 3.791, 24.371], [6.96, 4.21, 18.727], [3.83, 3.792, 24.371], [6.079, 10.126, 13.66], [1.344, 1.462, 12.951], [0.553, 0.46, 15.842], [0.056, 0.764, 12.949], [4.402, 9.097, 17.101], [0.453, 5.824, 14.006], [2.119, 4.316, 15.9], [9.348, 1.544, 12.282], [8.816, 8.595, 15.532], [3.314, 4.785, 16.711], [10.549, 7.255, 14.179], [9.136, 0.318, 18.679], [2.468, 3.071, 15.151], [10.128, 0.213, 14.365], [1.787, 5.513, 14.856], [5.163, 0.859, 16.29], [3.762, 1.147, 14.529], [5.533, -0.364, 17.074], [10.532, 9.682, 16.595], [10.576, 1.73, 16.395], [4.696, 9.643, 14.094], [0.867, 5.467, 12.533], [8.45, 6.66, 16.11], [5.28, 3.257, 18.732], [1.984, 0.233, 15.434], [6.043, 1.131, 13.688]]}, "notes_on_the_results": {"note": "This is one small cell. Its step scatters from cell to cell by 0.6 to 1.2 V, depending on the layer, so only the mean of many is a prediction. A state's shares are as the DFT code divides it among the atoms, and another division would give other shares. In 26 of the 114 cells in the mean, cutting 3 bonds or fewer would part the two films. The other 88 have a mean shift of −0.44 ± 0.13 V."}, "run_times": ["melt and quench of 2 cells with the learned potential PET-MAD, 64 runs (170 atoms): 2,610 to 5,539 s each on 4 vCPUs (AMD EPYC, Intel Xeon).", "r²SCAN relaxation, 128 runs (170 atoms): 126 to 662 s each on 16 vCPUs (AMD EPYC, Intel Xeon).", "HSE06 single point, 3 runs (170 atoms): 481 to 887 s each on 16 vCPUs (AMD EPYC, Intel Xeon)."]}